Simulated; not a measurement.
{"formula": "Ag2HgSeCl2", "space_group": "Cmc2_1", "property": "Bader charges", "method": {"name": "r²SCAN+rVV10, with Bader's analysis of the density", "program": "our DFT code", "known_error": "In our tests on over 100 crystals, our DFT code's and VASP's mean charges of an element differed by 0.01 e in the median, and by about 0.3 e at most, in perchlorates, where our DFT code's match a calculation with all the electrons."}, "notes": ["A Bader charge is not an oxidation state: in a salt it's usually smaller, and in an alloy it also counts how the atoms share the space.", "Our own script averages the atoms' charges, and gives any maximum of the density on a bond between two like atoms of a non-metal or metalloid to those atoms.", "The values leave out spin–orbit coupling.", "The remaining notes are on the crystal's structure and ground state.", "r²SCAN+rVV10 puts Cu's and Ag's filled d levels too high, so such a compound's gap is typically 1 to 2 eV too narrow, and can close."], "caution": "The crystal's structure or ground state is in some doubt; see the notes after the results.", "values": {"mean_charges_e": {"Ag": 0.53, "Hg": 0.5, "Se": -0.32, "Cl": -0.62}, "mean_basin_volumes_Å3": {"Ag": 20.8, "Hg": 23.5, "Se": 26.7, "Cl": 25.7}}, "structure": {"cell": {"a": 14.876, "b": 6.033, "c": 6.386}, "sites": [["Ag", "8b", 0.1678, 0.1138, 0], ["Hg", "4a", 0, 0.4872, 0.3944], ["Se", "4a", 0, 0.1812, 0.1319], ["Cl", "8b", 0.1714, 0.306, 0.6265]], "relaxed_in": "r²SCAN+rVV10", "starting_structure": "a calculated one, made by putting other elements into a structure from the Materials Project or the Crystallography Open Database and relaxing it with the learned potential PET-OMat"}, "ground_state": {"method": "r²SCAN+rVV10", "program": "our DFT code", "energy_above_hull_meV_per_atom": 29, "magnetic_order": "none"}, "notes_on_the_results": {"notes": ["The remaining notes are on the crystal's structure and ground state.", "The crystal's relaxation moved far from the starting structure."]}, "run_times": {"this_property": ["Our DFT code, r²SCAN+rVV10 single point with Bader charges (12 atoms, 144 k-points): 1.8 min on 4 vCPUs (Intel Xeon)."]}}